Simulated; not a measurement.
{"formula": "Sc3In", "space_group": "P6_3/mmc", "property": "relaxed structure and ground state", "method": {"name": "r²SCAN0", "program": "dft", "in_general": "The crystal is relaxed with density functional theory in a plane-wave PAW code, using r²SCAN0, a hybrid of r²SCAN with a quarter of exact exchange, with spin. DFT starts from a learned potential's guess (PET-MAD or PET-OMat) where that lies near the starting structure, and from the starting structure too where the guess goes far. A few collinear magnetic orders are tried wherever a moment survives, and the relaxation keeps the starting symmetry unless such an order lowers it. All this is at 0 K, for perfectly ordered crystals, without zero-point energy, spin–orbit coupling, a Hubbard U or long-range dispersion forces. Here r²SCAN relaxes each crystal first and searches its magnetic orders. r²SCAN0 then relaxes it again on a coarser k-mesh, and its energy is corrected to the usual mesh by the change that r²SCAN shows between the two. In HSE06, where we tested it, that leaves an error of about 2 meV per atom in an insulator, and up to 20 in a metal. Where both functionals give a crystal no moments and a gap of over 0.15 eV, and r²SCAN shows that the coarser mesh displaces its structure, that is corrected in the same way.", "caveats": ["In a magnetic alloy or element, r²SCAN0 has several states of the d orbitals, and one of lower symmetry may lie below this one. In our tests in HSE06 one did in four of eight such metals, by 0.04 to 0.21 eV per atom. Opposed spins can themselves lower the symmetry and reach such a state, so the difference between the two orders may be off by as much."]}, "notes": ["In a magnetic alloy or element, r²SCAN0 has several states of the d orbitals, and one of lower symmetry may lie below this one. In our tests in HSE06 one did in four of eight such metals, by 0.04 to 0.21 eV per atom. Opposed spins can themselves lower the symmetry and reach such a state, so the difference between the two orders may be off by as much.", "r²SCAN0 began from r²SCAN's result, and ran on a coarser k-mesh. Its energy is corrected to the usual mesh by the change that r²SCAN shows between the two, which in a metal leaves it uncertain by 5 to 20 meV per atom."], "values": {"volume_Å3_per_atom": 23.09, "density_g_per_cm3": 4.49, "formation_energy_eV_per_atom": -0.406, "band_gap_eV": 0.0, "magnetic_order": "ferromagnetic", "net_spin_moment_μB_per_formula_unit": 1.94, "largest_atomic_spin_moment_μB": 0.46}, "structure": {"cell": {"a": 6.389, "c": 5.226}, "sites": [["Sc", "6h", 0.8304, 0.6608, 0.25], ["In", "2c", "1/3", "2/3", 0.25]], "relaxed_in": "r²SCAN0", "starting_structure": "a measured one from the Crystallography Open Database", "before_relaxation": {"space_group": "P6_3/mmc", "cell": {"a": 6.421, "c": 5.183}, "sites": [["Sc", "6h", 0.833, 0.666, 0.25], ["In", "2c", "1/3", "2/3", 0.25]]}}, "measured": ["Measured at an unlisted temperature: a = 6.421 Å and c = 5.183 Å (Compton and Matthias, Acta Crystallographica 15, 94, 1962; COD 2310365). The relaxed volume is 0.2% smaller. In the measured cell, the relaxed fractional coordinates put every atom within 0.03 Å of its measured place."], "notes_on_the_results": {"notes": ["Relaxed Sc₃In: space group P6_3/mmc, 8 atoms in the primitive cell, 23.09 Å³ per atom, 4.49 g/cm³", "Neighbours: Sc has 8 Sc (2 at 3.14, 4 at 3.22 and 2 at 3.25 Å) and 4 In (2 at 3.18 and 2 at 3.19 Å) [anticuboctahedron]. In has 12 Sc (6 at 3.18 and 6 at 3.19 Å) [anticuboctahedron].", "Formation energy: −0.406 eV per atom, from hcp Sc (space group P6_3/mmc, ferromagnetic in the lowest state that our search found in r²SCAN0, unlike the real metal) and tetragonal In (space group I4/mmm).", "Magnetism: ferromagnetic, with a net moment of 1.94 μB per formula unit (μ₀M = 0.244 T). The moments within atomic spheres, whose radii are about 0.4 of each atom's shortest bond and so grow with it, are Sc 0.46, In −0.11 μB. r²SCAN searched the magnetic orders from ten collinear starts, and its best with opposed spins was then relaxed in r²SCAN0 too. In r²SCAN0 that lies 16.0 meV per Sc above parallel spins, give or take 27 on these k-meshes, which is too little to rank them. In r²SCAN itself, the best order with opposed spins lies 12.0 meV per Sc above parallel spins.", "r²SCAN had relaxed the crystal to 23.14 Å³ per atom.", "Band gap (r²SCAN0): none, so it is a metal."]}, "run_times": {"this_calculation": ["r²SCAN single point, 11 runs: from 6 s (8 atoms, 252 k-points, light settings) to 59 s (16 atoms, 40 k-points, spin-polarised) on 4 vCPUs, summing to 3.8 min.", "r²SCAN single point, 6 runs (16 atoms, spin-polarised): from 7 s (126 k-points, light settings) to 24 s (320 k-points) on 16 vCPUs, summing to 1.8 min.", "r²SCAN relaxation (8 atoms, 252 k-points, spin-polarised, 5 steps): 30 s on 4 vCPUs (Intel Xeon 6975P-C).", "r²SCAN relaxation, 2 runs (16 atoms, 108 k-points, spin-polarised, 5 steps): 15 to 49 s each on 16 vCPUs.", "r²SCAN single point (8 atoms, 252 k-points, spin-polarised, light settings): 29 s on 4 vCPUs (AMD EPYC).", "r²SCAN single point (16 atoms, 126 k-points, spin-polarised, light settings): 47 s on 16 vCPUs (Intel Xeon).", "r²SCAN0 single point, 2 runs (spin-polarised): 91 s (8 atoms, 80 k-points) and 17 min (16 atoms, 40 k-points) on 16 vCPUs.", "r²SCAN0 relaxation, 2 runs (spin-polarised, 4 steps): 5.4 min (8 atoms, 80 k-points) and 64 min (16 atoms, 40 k-points) on 16 vCPUs.", "Together these used 25 vCPU-hours."]}}